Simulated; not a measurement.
{"formula": "C8H14CuN4O6", "space_group": "P2_1", "property": "spontaneous polarisation and its reversal", "method": {"name": "r²SCAN+rVV10, with a search for a non-polar structure from which the Berry phase could be followed, at 0 K", "program": "The DFT code, with our own scripts for that search", "known_error": "The error of these figures isn't known, since our tests against measurement counted no such run."}, "notes": ["References were sought only in the crystal's primitive cell. An antipolar order that needs a larger cell wasn't tried, and could lie far lower, even below the crystal.", "The remaining notes are on the crystal's structure and ground state.", "r²SCAN binds monovalent Cu in oxides too weakly against divalent Cu and the metal, by about 0.1 eV for each Cu atom in our test against measurement. So it makes Cu₂O unstable against CuO and Cu, though the real one is stable.", "Without a U, the gap in r²SCAN+rVV10 of a compound with moments on an open d shell can be several times too narrow.", "r²SCAN+rVV10 can choose the wrong magnetic order, or give one to a crystal that really has none."], "caution": "Some of these results are doubtful; see the notes after them.", "values": {"spontaneous_polarisation_μC_per_cm2": null, "switching_barrier_upper_bound_meV_per_atom": null, "polar_well_depth_upper_bound_meV_per_atom": null, "ideal_switching_field_upper_bound_MV_per_cm": null}, "structure": {"cell": {"a": 4.94, "b": 18.733, "c": 6.021, "beta": 98.44}, "sites": [["Cu", "2a", 0.1844, 0.0039, 0.2435], ["C", "2a", 0.0317, 0.872, 0.0622], ["C", "2a", 0.079, 0.6184, 0.1214], ["C", "2a", 0.0669, 0.1276, 0.4948], ["C", "2a", 0.1532, 0.1351, 0.7492], ["C", "2a", 0.2013, 0.9056, 0.8975], ["C", "2a", 0.3146, 0.1424, 0.3761], ["C", "2a", 0.3368, 0.8516, 0.7636], ["C", "2a", 0.4862, 0.8866, 0.5899], ["O", "2a", 0.0237, 0.4146, 0.7818], ["O", "2a", 0.0559, 0.3104, 0.9597], ["O", "2a", 0.1629, 0.5559, 0.1126], ["O", "2a", 0.3872, 0.0926, 0.2498], ["O", "2a", 0.4379, 0.1997, 0.4035], ["O", "2a", 0.4808, 0.9525, 0.5593], ["N", "2a", 0.0489, 0.5563, 0.5701], ["N", "2a", 0.1851, 0.6725, 0.0188], ["N", "2a", 0.3773, 0.3422, 0.526], ["N", "2a", 0.39, 0.9573, 0.0236], ["H", "2a", 0.0867, 0.6685, 0.5599], ["H", "2a", 0.0905, 0.5297, 0.4307], ["H", "2a", 0.1098, 0.7231, 1.0225], ["H", "2a", 0.0548, 0.9374, 0.7835], ["H", "2a", 0.2359, 0.5628, 0.6661], ["H", "2a", 0.1814, 0.8154, 0.6782], ["H", "2a", 0.2306, 0.1891, 0.7836], ["H", "2a", 0.2487, 0.363, 0.627], ["H", "2a", 0.34, 0.6623, 0.9299], ["H", "2a", 0.3184, 0.0974, 0.8045], ["H", "2a", 0.3763, 0.2888, 0.4933], ["H", "2a", 0.4708, 0.9905, 0.9159], ["H", "2a", 0.4458, 0.4319, 0.8877], ["H", "2a", 0.4819, 0.8183, 0.8731]], "relaxed_in": "r²SCAN+rVV10", "starting_structure": "a measured one from the Crystallography Open Database"}, "ground_state": {"method": "r²SCAN+rVV10", "program": "dft", "energy_above_hull_meV_per_atom": 117, "magnetic_order": "ferromagnetic", "kind_of_order_is_decided_in_this_method": false}, "notes_on_the_results": {"notes": ["No polarisation or barrier is given. The reference is a non-polar structure halfway to the reversed crystal, but the electrons' state and its Berry phase couldn't be followed smoothly to it. Each atom is taken straight to a nearby place of its kind in the reversed copy, so routes on which a group turns far, and most on which layers slide, aren't tried.", "Relaxed with its symmetry held, the reference has space group P2_1/c, and came out 2.3 meV per atom below the crystal.", "With its own axes and origin, it has a = 5.047 Å, b = 19.278 Å, c = 6.651 Å and beta = 124.74°, with Cu at 2a (0, 0, 0), C at 4e (0.0136, 0.1233, 0.3557), C at 4e (0.0537, 0.632, 0.6785), C at 4e (0.3449, 0.1543, 0.5312), C at 4e (0.3893, 0.6004, 0.8506), O at 4e (0.0046, 0.193, 0.8064), O at 4e (0.0329, 0.5594, 0.1646), O at 4e (0.1652, 0.089, 0.9762), N at 4e (0.2253, 0.6688, 0.273), N at 4e (0.426, 0.5453, 0.714), H at 4e (0.1787, 0.7207, 0.2537), H at 4e (0.3391, 0.1837, 0.6695), H at 4e (0.3766, 0.0157, 0.6687), H at 4e (0.3815, 0.5745, 0.9938), H at 4e (0.3934, 0.1921, 0.4334), H at 4e (0.4567, 0.6514, 0.3731) and H at 4e (0.475, 0.5664, 0.5976).", "This reference did relax, but we give no depth for the polar well where a calculation on its route failed or is in doubt.", "The search went on to far references, which take a large shear, or a shift of over 1.2 Å for some atom or 0.56 Å as a root mean square, but any that DFT was given couldn't be relaxed, or changed too far as it relaxed.", "The reference lies below the crystal, so the crystal is at best metastable.", "The remaining notes are on the crystal's structure and ground state.", "Its volume ends 5% smaller than in the measured structure from which it began. The calculation leaves out thermal and zero-point expansion.", "The magnetic order is undecided, since the lowest states are too close to rank with confidence."]}, "run_times": {"this_property": ["r²SCAN+rVV10 relaxation, 10 runs (66 atoms, spin-polarised): from 31 s (20 k-points, 2 steps) to 4.7 min (64 k-points, 10 steps) on 16 vCPUs (Intel Xeon), summing to 18 min.", "r²SCAN+rVV10 single point with band energies, 2 runs (66 atoms, 72 k-points, spin-polarised): 59 s (bands at 26 k-points) and 95 s (bands at 58 k-points) on 16 vCPUs (Intel Xeon).", "r²SCAN+rVV10 single point with Berry-phase polarisation, 15 runs (66 atoms, 50 k-points, spin-polarised): 39 s to 2.2 min each on 16 vCPUs (Intel Xeon), summing to 21 min.", "The learned potential PET-OMat, screening of polarisation-switching paths (66 atoms, 2 paths): 1.9 min on 4 vCPUs (AMD EPYC).", "r²SCAN+rVV10 relaxation, unconverged (66 atoms, 24 k-points, spin-polarised, 30 steps): 33 min on 16 vCPUs (Intel Xeon).", "r²SCAN+rVV10 single point (66 atoms, 200 k-points, spin-polarised): 2.1 min on 16 vCPUs (Intel Xeon).", "r²SCAN+rVV10 relaxation, unconverged (66 atoms, 16 k-points, spin-polarised, 30 steps): 3.9 min on 16 vCPUs (Intel Xeon).", "Together these used 22 vCPU-hours."]}}